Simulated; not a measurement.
{"formula": "Bi2MgAlO6", "space_group": "P2_1/c", "property": "magnetic moments under pressure", "method": {"name": "r²SCAN, from cells of slightly less and more volume with the shape and atoms relaxed, at 0 K", "program": "dft", "known_error": "In our tests of r²SCAN on three strongly magnetic metals, the net moment's fall with pressure was within 12% of the measured one in two of them, but three times too small in YFe₂, and in 29 crystals whose d ln m/d ln V was 1 or more, another meta-GGA found no magnetic order in half, and typically differed by a factor of two in the rest."}, "notes": ["The values leave out spin–orbit coupling.", "The remaining notes are on the crystal's structure and ground state.", "Without a U, r²SCAN can turn an insulating oxide or halide with moments into a metal.", "r²SCAN can give a metal moments that are too large, or that the real one lacks, and can choose the wrong order."], "caution": "Some of these results are doubtful; see the notes after them.", "values": {"log_moment_slope_with_log_volume": 12.6, "hydrostatic_bulk_modulus_GPa": 155}, "structure": {"cell": {"a": 5.333, "b": 5.59, "c": 9.29, "beta": 124.73}, "sites": [["Bi", "4e", 0.2399, 0.053, 0.7489], ["Mg", "2a", 0, 0, 0], ["Al", "2d", 0.5, 0, 0.5], ["O", "4e", 0.1586, 0.1847, 0.455], ["O", "4e", 0.2707, 0.7082, 0.4511], ["O", "4e", 0.3595, 0.033, 0.2602]], "relaxed_in": "r²SCAN", "starting_structure": "a calculated one from the Alexandria database"}, "ground_state": {"method": "r²SCAN", "program": "dft", "energy_above_hull_meV_per_atom": 92, "magnetic_order": "ferromagnetic", "kind_of_order_is_decided_in_this_method": false}, "notes_on_the_results": {"notes": ["With 2% less and more volume (steps of 0.02 in ln V), and the shape and atoms relaxed, in the same magnetic order, the pressure changes by +3.26 and −2.92 GPa, which is a bulk modulus of 155 GPa. Each 1% of volume changes a by 0.30%, b by 0.37% and c by 0.32%, and the angles too.", "The integral of the spin density's size, which is 0.06 μB per atom, changes by −22.05% when squeezed and by +28.55% when stretched, so d ln m/d ln V is 12.65. The net moment changes by −0.126 and +0.162 μB per formula unit.", "Its elastic constants didn't settle whether the structure is mechanically stable, and these results are for it with its symmetry kept.", "The remaining notes are on the crystal's structure and ground state.", "The magnetic order is undecided, since the lowest states are too close to rank with confidence.", "By the formula's charges, its Bi has a partly filled s shell, so in the real crystal those ions may split into two valences, and have no moments. In our tests the lowest forms of BaBiO₃, SrBiO₃ and BiO₂ had two Bi sites and no moments."]}, "run_times": {"this_property": ["r²SCAN relaxation in a fixed cell, 9 runs (20 atoms, 392 k-points, spin-polarised): from 60 s (3 steps) to 4.0 min (4 steps) on 16 vCPUs, summing to 17 min."]}}